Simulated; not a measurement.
{"title": "A matched pair for the selective deposition of Ru: Ru(EtCp)₂, with BuCHCH₂ as the inhibitor, on Ru(0001) and on Si₃N₄", "precursor": "Ru(EtCp)₂ [bis(ethylcyclopentadienyl)ruthenium]", "inhibitor": "BuCHCH₂ [1-hexene]", "series": ["Selective deposition: Ru(EtCp)₂ [bis(ethylcyclopentadienyl)ruthenium], after each inhibitor, on two surfaces. The first is bare Ru(0001), and the second is amorphous Si₃N₄ with 4.3 NH₂ and 4.3 NH per nm²"], "method": "Plane-wave PAW DFT, on periodic slabs. Learned potentials quenched any glass and proposed the poses and paths, and r²SCAN+rVV10 refined the lowest, so it gives the structures, bond lengths and charges. The other functionals' energies are single points on those structures, with hybrids only where the slab has a gap. A lower pose or path may exist, and only a few sorts of first reaction were searched. On a layer those were up to three sorts at what is left of the surface, and one attack on the inhibitor.", "known_errors": "Such calculations failed our test of whether they predict a measured selectivity. A kinetic rule, which we fixed beforehand, turned their energies into a call of growth on one surface, on the other, or with no selectivity. It was right for 22 of 50 published cases (44%), where always saying “no selectivity” is right for 25. Of the 25 selective cases it got 6 and had 3 backwards, and it called 9 of the other 25 selective. Where all the functionals agreed it was right for 19 of 38. On 24 further cases it got 11, as does that same guess. This tests the slabs, the energies and that rule together, and says nothing of any one energy's accuracy. The simpler comparisons of rates that are given here weren't tested themselves, and neither they nor the methods' agreement should be read as a forecast of whether or where a film grows. Each surface is one small, ideal patch, which is taken to stay as it is. A rate is that of the most reactive site that was found, however scarce, so a face with few such sites can seem as reactive as one with many. Steps, grain boundaries, dirt, later reactions, the precursor's decomposition in the gas and the growth of nuclei are left out, so a ratio of first steps' rates isn't a film's selectivity. This method's transition states missed our check against measurements: r²SCAN+rVV10 put 18 of 19, mostly of small molecules on silicon and metals, lower against the gas than experiments do, and was off by 0.38 eV on average (76% of their mean size, or 3.7 decades in a rate at 250 °C), and rev-vdW-DF2 by 0.30 eV (59%). A second check judged r²SCAN+rVV10's mean errors by pass marks that we fixed beforehand. Its measurements are mostly of small molecules, and its desorptions mostly of weakly bound ones, near 200 K. The 55 free-energy barriers to desorption from metals were 22% off, mostly too high, which passes, but is no better than guessing one value for all (rev-vdW-DF2 was 30% off, mostly too low, and misses). Without Au and Ag r²SCAN+rVV10's error is 32%, which would miss. The 31 on bare oxides and graphite were 18% off, which passes (rev-vdW-DF2 was 29% off, and misses). The 20 prefactors of desorption were 1.5 decades off, mostly too high, which only just passes, but is no better than guessing one value for all. The 16 free-energy barriers to a first reaction on metals were 26% off, mostly too low, which misses (rev-vdW-DF2 was 26% off, mostly too low, and misses). The 14 free-energy barriers to a layer's decomposition on metals were 51% off, mostly too high, which misses, and is no better than guessing one value for all (rev-vdW-DF2 was 50% off, and misses). The worst was four times too high, in a perfect layer that left its fragments no free site, and 3 more layers gave no value. The 10 chances that a precursor reacts at a collision were 4.2 decades off, too high in 8, which misses, and is no better than guessing one value for all (rev-vdW-DF2 was 4.0 decades off, too high in 8, and misses). About half of those references are our estimates from the dose that saturates a face, whereas the calculation is for its best site. The 12 chances that H₂ or CH₄ reacts at a collision with a metal were 1.6 decades off, too high in 12, which passes (rev-vdW-DF2 was 1.0 decades off, too high in 10, and passes). The 43 full layers' densities were 27% off, which misses. On metals the outcome was right for 42 of 43 molecules that react on heating, and 18 of 27 that leave whole, which misses. Another 5 of its slowest cases hadn't ended. No rate was checked for a precursor of Mo, Ru or Hf, on a native oxide, or for any precursor on a layer. The Si₃N₄ slab isn't in its lowest form. The values here count from the slab as it was prepared, unless they say otherwise.", "definitions": "Energies are electronic ones, in eV, with no zero-point term. A binding energy, a top and a reaction energy count from the surface and the molecule apart, and are negative where they lie lower. A reaction's top is its highest saddle, or what stands in for one, and its products may lie higher still. Its barrier is that top above the whole molecule's bound state, as it's given. No barrier was searched between that state and the gas or a path's start, so the desorption barrier is taken as the binding's size. A reaction's values are those of the site where its path was followed, and its product may lie lower at another. A table of the fastest reaction's rates takes each method's own fastest at each temperature. But on a layer each reaction's way in from the gas was followed too, and gives the top where it's the harder step. A star marks what is bound to the surface, and ·H a molecule or ligand that has taken up a hydrogen.", "rates": {"about": "Rates are by transition-state theory, from each named method's energies on r²SCAN+rVV10's structures, with a value for each temperature. The spread is the range of the methods' logarithms. rev-vdW-DF2 and optB88-vdW are close kin, so their agreement shows little. Gases are ideal, with their translation, rigid rotation, symmetry number and spin. Calculated vibrations are r²SCAN+rVV10's harmonic ones, of the whole molecule and of the surface's light atoms that it engages. A small imaginary one counts as real, and any under 50 cm⁻¹ is raised to that. Estimated vibrations come from a rule of ours, which turns a gas's rigid motions into soft vibrations and is fitted to calculated ones, so their prefactors are only typical ones. On 919 calculated states, most of them outside that fit, it misses the free energy's thermal part by 12% on average (about 13-fold in a rate at 280 °C), and by far more with bulky ligands, so it's shifted to match a like calculated state where there is one. For a bulky precursor that is bonded or reacting on an insulator's layer, that shift instead comes from fits of ours to how tightly its structure is held, made on about 4,000 calculated states. With each face left out in turn, they miss those states' thermal part by 5% on average (about threefold in a rate at 250 °C). They're less sure in the most crowded states, and at a top that is no saddle. On a conductor's layer the same fits are used, and are less sure, since they were made on insulators. They're corrected there by half of their mean miss on the clean face, for that precursor or else for others. Every site is taken to cover 0.2 nm², to match the calculated one, to ignore its neighbours and to trap each molecule that strikes it while it's empty. Desorption follows from that by detailed balance. “At once” marks a constant over kT/h, about 10¹³ s⁻¹, where this theory fails and no spread is given. A reaction's rate is how fast an unreacted site is converted for good, if that were its only reaction. A product can fall back until its by-product leaves, or until a further step uses it up, which is assumed to take a second. Only the time that a site spends unreacted is counted, so a rate can exceed that step's. An H atom that splits off an arriving molecule on a metal is assumed not to return. The rate includes the wait for a molecule, so it can't exceed the collisions, and methods that all reach that limit may still differ on the barrier. Tunnelling, other conformers and a weakly bound molecule's free gliding are left out, so the spread isn't the whole error. These are single steps on an ideal face, and not rates of growth.", "celsius": [150, 250, 350], "pressures_Pa": {"precursor": 10, "inhibitor": 100}}, "surfaces": {"Ru(0001)": {"is": "bare Ru(0001)", "work_function_eV": {"r²SCAN+rVV10": 5.15}}, "Si₃N₄": {"is": "amorphous Si₃N₄ with 4.3 NH₂ and 4.3 NH per nm²", "note": "This is one patch of 1.2 nm² of one glass, whose sites differ from each other and from other patches'. Its top has tetrahedra that share an edge, which may be unusually reactive.", "slab's_band_edges_from_the_vacuum_eV": {"r²SCAN+rVV10": {"highest_filled": -4.53, "lowest_empty": -0.76}, "HSE06-D3(BJ)": {"highest_filled": -5.15, "lowest_empty": -0.75}}}}, "precursor_on_the_clean_surfaces": {"Ru(0001)": {"cell": "1.01 nm², 64 atoms before the gas, 3×3 k-points and 510 eV", "doubts": ["Some of these results are doubtful; see the notes after them."], "whole_molecule": {"held_by": "3 bonds between its Ru and the face's Ru and 5 bonds between its C and the face's Ru", "shortest_distances_Å": {"its Ru to the face's Ru": 2.56, "its C to the face's Ru": 2.14}, "its_most_stretched_bond": "Ru–C, by 114%", "bader_charge_of_the_bound_molecule_e": -0.38, "binding_energy_eV": {"r²SCAN+rVV10": -3.15, "rev-vdW-DF2": -2.7, "optB88-vdW": -2.62, "spread": "0.53 eV (17%)"}, "vibrations": "calculated", "desorption": {"log10_prefactor_per_second_at_250_C": 18.1, "log10_rate_constant_per_second": {"r²SCAN+rVV10": [-20.3, -13.0, -8.0], "rev-vdW-DF2": [-15.0, -8.6, -4.3], "optB88-vdW": [-14.0, -7.9, -3.7], "spread": [6.3, 5.1, 4.3]}}}, "fastest_reaction_by_r²SCAN+rVV10_at_250_C": {"equation": "Ru(EtCp)₂ → C₁₄H₁₇Ru* + H*, by C–H scission", "doubts": ["Its top is the highest structure on the lowest way through all that DFT's search calculated, and may be no true saddle.", "Some of these results are doubtful; see the notes after them."], "sort": "scission of one of its C–H bonds", "lengths_at_its_top_Å": {"C–H, parting": 1.44}, "bader_charge_of_the_gas's_atoms_at_its_end_e": -0.59, "barrier_eV": {"r²SCAN+rVV10": 0.21, "rev-vdW-DF2": 0.18, "optB88-vdW": 0.22, "spread": "0.04 eV (19%)"}, "reaction_energy_eV": {"r²SCAN+rVV10": -3.94, "rev-vdW-DF2": -3.44, "optB88-vdW": -3.31, "spread": "0.63 eV (16%)"}, "vibrations": "calculated", "log10_prefactor_per_second_at_250_C": 13.0, "notes_on_the_results": {"doubts": ["An approximate top stands in for its transition state, so its rate is rough.", "On its path the molecule comes near its periodic image, so the values include that contact."]}}, "log10_rate_of_the_fastest_reaction_per_site_per_second": {"r²SCAN+rVV10": [4.2, 4.1, 4.1], "rev-vdW-DF2": [4.2, 4.1, 4.1], "optB88-vdW": [4.2, 4.1, 4.1], "spread": [0.0, 0.0, 0.0]}, "other_reactions": [{"equation": "Ru(EtCp)₂ → Ru(EtCp)* + EtCp*", "no_result": "DFT followed it, but its top, its product or its rate was unsound, so its values are left out. As calculated it wasn't clearly faster than those that are given, though it might be."}], "notes_on_the_results": {"doubts": ["The bound molecule comes within 2.3 Å of its periodic image, so its energy includes that contact.", "The bound molecule has a bond far longer than in the gas (Ru–C, by 114%), so it's only loosely called whole. Its binding, and the barriers that count from it, are those of a molecule that has already opened or partly come apart."]}}, "Si₃N₄": {"cell": "1.16 nm², 105 atoms before the gas, 1×1 k-points and 510 eV", "doubts": ["Some of these results are doubtful; see the notes after them."], "whole_molecule": {"held_by": "no bond or hydrogen bond, going by distances", "shortest_distances_Å": {"its H to the face's Si": 2.65}, "bader_charge_of_the_bound_molecule_e": -0.01, "binding_energy_eV": {"r²SCAN+rVV10": -0.91, "rev-vdW-DF2": -0.8, "optB88-vdW": -1.08, "HSE06-D3(BJ)": -1.05, "ωB97M-V": -1.04, "spread": "0.28 eV (31%)"}, "vibrations": "calculated", "desorption": {"log10_prefactor_per_second_at_250_C": 17.6, "log10_rate_constant_per_second": {"r²SCAN+rVV10": [8.0, 9.8, 11.0], "rev-vdW-DF2": [9.3, 10.9, 12.0], "optB88-vdW": [6.0, 8.2, 9.7], "HSE06-D3(BJ)": [6.3, 8.5, 9.9], "ωB97M-V": [6.5, 8.6, 10.0], "spread": [3.3, 2.7, 2.3]}}}, "fastest_reaction_by_r²SCAN+rVV10_at_250_C": {"equation": "N–H* + Ru(EtCp)₂ → N–Ru(EtCp)* + EtCpH", "doubts": ["Some of these results are doubtful; see the notes after them."], "sort": "exchange of its EtCp with the face's N–H", "lengths_at_its_top_Å": {"N–H, parting": 1.43, "H–C, forming": 1.29, "Ru–N, forming": 2.11}, "barrier_eV": {"r²SCAN+rVV10": 2.53, "rev-vdW-DF2": 2.42, "optB88-vdW": 2.37, "HSE06-D3(BJ)": 2.73, "ωB97M-V": 3.03, "spread": "0.66 eV (26%)"}, "reaction_energy_with_the_by_product_in_the_gas_eV": {"r²SCAN+rVV10": 1.74, "rev-vdW-DF2": 1.67, "optB88-vdW": 1.47, "HSE06-D3(BJ)": 1.69, "ωB97M-V": 1.82, "spread": "0.35 eV (20%)"}, "desorption_barrier_of_the_by_product_eV": {"r²SCAN+rVV10": 0.66, "rev-vdW-DF2": 0.56, "optB88-vdW": 0.74, "HSE06-D3(BJ)": 0.54, "ωB97M-V": 0.48, "spread": "0.26 eV (39%)"}, "vibrations": "calculated", "log10_prefactor_per_second_at_250_C": 12.3, "notes_on_the_results": {"doubts": ["A stretch of its way has no located saddle, and a higher one may lie there.", "A path with a saddle 0.18 eV lower was passed over, for its poorer product or its other stages."]}}, "log10_rate_of_the_fastest_reaction_per_site_per_second": {"r²SCAN+rVV10": [-20.0, -16.4, -14.0], "rev-vdW-DF2": [-20.1, -16.5, -14.1], "optB88-vdW": [-16.2, -13.4, -11.4], "HSE06-D3(BJ)": [-20.8, -17.1, -14.5], "ωB97M-V": [-24.4, -20.1, -17.0], "spread": [8.2, 6.7, 5.6]}, "notes_on_the_results": {"doubts": ["The bound molecule comes within 2.7 Å of its periodic image, so its energy includes that contact."]}}}, "inhibitor_on_the_clean_surfaces": {"Ru(0001)": {"cell": "1.01 nm², 64 atoms before the gas, 3×3 k-points and 510 eV", "whole_molecule": {"held_by": "4 bonds between its C and the face's Ru", "shortest_distances_Å": {"its C to the face's Ru": 2.14}, "its_most_stretched_bond": "C–C, by 10%", "bader_charge_of_the_bound_molecule_e": -0.34, "binding_energy_eV": {"r²SCAN+rVV10": -2.16, "rev-vdW-DF2": -1.77, "optB88-vdW": -1.66, "spread": "0.50 eV (23%)"}, "vibrations": "calculated", "desorption": {"log10_prefactor_per_second_at_250_C": 19.3, "log10_rate_constant_per_second": {"r²SCAN+rVV10": [-7.1, -2.0, 1.4], "rev-vdW-DF2": [-2.4, 1.7, 4.5], "optB88-vdW": [-1.1, 2.8, 5.4], "spread": [6.0, 4.8, 4.0]}}}, "fastest_reaction_by_r²SCAN+rVV10_at_250_C": {"equation": "BuCHCH₂ → C₆H₁₁* + H*, by C–H scission", "doubts": ["Some of these results are doubtful; see the notes after them."], "sort": "scission of one of its C–H bonds", "lengths_at_its_top_Å": {"C–H, parting": 1.55}, "bader_charge_of_the_gas's_atoms_at_its_end_e": -0.77, "barrier_eV": {"r²SCAN+rVV10": 0.26, "rev-vdW-DF2": 0.26, "optB88-vdW": 0.32, "spread": "0.06 eV (23%)"}, "top_eV": {"r²SCAN+rVV10": -1.9, "rev-vdW-DF2": -1.5, "optB88-vdW": -1.33, "spread": "0.57 eV (30%)"}, "reaction_energy_eV": {"r²SCAN+rVV10": -2.54, "rev-vdW-DF2": -2.1, "optB88-vdW": -1.92, "spread": "0.62 eV (24%)"}, "vibrations": "calculated", "log10_prefactor_per_second_at_250_C": 13.3, "notes_on_the_results": {"doubts": ["By r²SCAN+rVV10 at 250 °C its H could return within a second, so its rate holds only if that H is carried off."]}}, "log10_rate_of_the_fastest_reaction_per_site_per_second": {"r²SCAN+rVV10": [5.4, 5.4, 5.4], "rev-vdW-DF2": [5.4, 5.4, 5.4], "optB88-vdW": [5.4, 5.4, 5.4], "spread": [0.0, 0.0, 0.0]}}, "Si₃N₄": {"cell": "1.16 nm², 105 atoms before the gas, 1×1 k-points and 510 eV", "whole_molecule": {"held_by": "no bond or hydrogen bond, going by distances", "shortest_distances_Å": {"its H to the face's N": 2.58}, "bader_charge_of_the_bound_molecule_e": -0.01, "binding_energy_eV": {"r²SCAN+rVV10": -0.65, "rev-vdW-DF2": -0.61, "optB88-vdW": -0.8, "HSE06-D3(BJ)": -0.79, "ωB97M-V": -0.72, "spread": "0.19 eV (29%)"}, "vibrations": "calculated", "desorption": {"log10_prefactor_per_second_at_250_C": 16.8, "log10_rate_constant_per_second": {"r²SCAN+rVV10": [10.3, 11.6, 12.4], "rev-vdW-DF2": [10.8, 12.0, 12.7], "optB88-vdW": [8.5, 10.1, 11.1], "HSE06-D3(BJ)": [8.7, 10.2, 11.3], "ωB97M-V": [9.5, 10.9, 11.8], "spread": [2.3, 1.9, 1.6]}}}, "fastest_reaction_by_r²SCAN+rVV10_at_250_C": {"equation": "N–H* + BuCHCH₂ → N–(BuCHCH₂·H)*", "sort": "addition of the face's N–H across its C=C bond", "lengths_at_its_top_Å": {"N–H, parting": 1.28, "H–C, forming": 1.43, "C–N, forming": 1.91}, "bader_charge_of_the_gas's_atoms_at_its_end_e": 0.41, "barrier_eV": {"r²SCAN+rVV10": 2.04, "rev-vdW-DF2": 1.97, "optB88-vdW": 2.07, "HSE06-D3(BJ)": 2.27, "ωB97M-V": 2.42, "spread": "0.45 eV (22%)"}, "top_eV": {"r²SCAN+rVV10": 1.39, "rev-vdW-DF2": 1.36, "optB88-vdW": 1.26, "HSE06-D3(BJ)": 1.48, "ωB97M-V": 1.7, "spread": "0.44 eV (32%)"}, "reaction_energy_eV": {"r²SCAN+rVV10": -1.08, "rev-vdW-DF2": -0.96, "optB88-vdW": -1.1, "HSE06-D3(BJ)": -1.18, "ωB97M-V": -1.12, "spread": "0.22 eV (20%)"}, "vibrations": "calculated", "log10_prefactor_per_second_at_250_C": 10.4}, "log10_rate_of_the_fastest_reaction_per_site_per_second": {"r²SCAN+rVV10": [-17.5, -14.4, -12.3], "rev-vdW-DF2": [-17.2, -14.1, -12.0], "optB88-vdW": [-16.0, -13.2, -11.2], "HSE06-D3(BJ)": [-18.7, -15.3, -13.0], "ωB97M-V": [-21.3, -17.4, -14.8], "spread": [5.3, 4.2, 3.6]}}}, "inhibitor_layers": {"Ru(0001)": {"form": "a layer of C₆H₁₁ from BuCHCH₂, held by C–Ru bonds (BuCHCH₂ → C₆H₁₁* + ½ H₂)", "height_Å": 7.5, "bonds_to_the_face": {"C–Ru": {"for_each_molecule": 4.0, "mean_Å": 2.17}}, "share_of_the_face_hidden_from_above": 0.95, "widest_opening_from_above_Å": 1.5, "widest_opening_with_one_missing_Å": 2.8, "energy_of_adding_the_first_eV": {"r²SCAN+rVV10": -1.88, "rev-vdW-DF2": -1.56, "optB88-vdW": -1.45, "spread": "0.43 eV (23%)"}}, "Si₃N₄": {"no_layer": "No layer was built, since by r²SCAN+rVV10 the whole molecule leaves within a second even at 100 °C, and no reaction that was found would leave a lasting product within an hour at 1 kPa and up to 400 °C."}}, "precursor_on_a_full_layer": {"Ru(0001)": {"cell": "1.57 nm², with 219 atoms in the slab and its layer, 2×2 k-points and a cutoff of 510 eV", "not_searched": ["No attack on the inhibitor was searched, since none of the usual sorts suits it and this precursor.", "The clean face's reaction Ru(EtCp)₂ → Ru(EtCp)* + EtCp* wasn't searched here."], "whole_molecule": {"held_by": "no bond or hydrogen bond, going by distances", "shortest_distances_Å": {"its Ru to an inhibitor's H": 3.05}, "height_of_its_Ru_above_the_undisturbed_layer's_highest_heavy_atom_Å": 0.6, "bader_charge_of_the_bound_molecule_e": 0.03, "binding_energy_eV": {"r²SCAN+rVV10": -0.8, "rev-vdW-DF2": -0.7, "optB88-vdW": -1.05, "spread": "0.35 eV (44%)"}, "vibrations": "estimated", "desorption": {"log10_prefactor_per_second_at_250_C": 18.2, "log10_rate_constant_per_second": {"r²SCAN+rVV10": [11.4, 12.7, "at once"], "rev-vdW-DF2": [12.6, "at once", "at once"], "optB88-vdW": [8.4, 10.3, 11.5], "spread": [4.2, null, null]}}}, "fastest_reaction_by_r²SCAN+rVV10_at_250_C": {"equation": "Ru(EtCp)₂ → C₁₄H₁₇Ru* + H*, by C–H scission", "doubts": ["Some of these results are doubtful; see the notes after them."], "sort": "scission of one of its C–H bonds", "lengths_at_its_top_Å": {"C–H, parting": 1.58}, "barrier_eV": {"r²SCAN+rVV10": 2.06, "rev-vdW-DF2": 2.36, "optB88-vdW": 2.41, "spread": "0.35 eV (17%)"}, "top_eV": {"r²SCAN+rVV10": 1.27, "rev-vdW-DF2": 1.66, "optB88-vdW": 1.36, "spread": "0.39 eV (31%)"}, "reaction_energy_eV": {"r²SCAN+rVV10": 0.5, "rev-vdW-DF2": 1.0, "optB88-vdW": 0.77, "spread": "0.50 eV (100%)"}, "vibrations": "estimated", "log10_prefactor_per_second_at_250_C": 11.8, "notes_on_the_results": {"doubts": ["By r²SCAN+rVV10 at 250 °C its H could return within a second, so its rate holds only if that H is carried off."]}}, "log10_rate_of_the_fastest_reaction_per_site_per_second": {"r²SCAN+rVV10": [-16.6, -13.9, -12.1], "rev-vdW-DF2": [-21.3, -17.8, -15.3], "optB88-vdW": [-17.7, -14.9, -12.9], "spread": [4.7, 3.9, 3.2]}}}, "precursor_on_a_layer_with_one_molecule_missing": {"Ru(0001)": {"cell": "1.57 nm², with 202 atoms in the slab and its layer, 2×2 k-points and a cutoff of 510 eV", "not_searched": ["No attack on the inhibitor was searched, since none of the usual sorts suits it and this precursor.", "The clean face's reaction Ru(EtCp)₂ → Ru(EtCp)* + EtCp* wasn't searched here."], "whole_molecule": {"held_by": "no bond or hydrogen bond, going by distances", "shortest_distances_Å": {"its H to the face's Ru": 2.72}, "height_of_its_Ru_above_the_undisturbed_layer's_highest_heavy_atom_Å": 0.7, "bader_charge_of_the_bound_molecule_e": -0.02, "binding_energy_eV": {"r²SCAN+rVV10": -1.0, "rev-vdW-DF2": -0.88, "optB88-vdW": -1.28, "spread": "0.40 eV (40%)"}, "vibrations": "estimated", "desorption": {"log10_prefactor_per_second_at_250_C": 18.2, "log10_rate_constant_per_second": {"r²SCAN+rVV10": [7.7, 9.7, 11.1], "rev-vdW-DF2": [9.1, 10.8, 12.0], "optB88-vdW": [4.3, 7.0, 8.8], "spread": [4.8, 3.8, 3.2]}}}, "fastest_reaction_by_r²SCAN+rVV10_at_250_C": {"equation": "Ru(EtCp)₂ → C₁₄H₁₇Ru* + H*, by C–H scission", "doubts": ["Some of these results are doubtful; see the notes after them."], "sort": "scission of one of its C–H bonds", "lengths_at_its_top_Å": {"C–H, parting": 1.58}, "barrier_eV": {"r²SCAN+rVV10": 0.79, "rev-vdW-DF2": 0.89, "optB88-vdW": 0.95, "spread": "0.16 eV (20%)"}, "top_eV": {"r²SCAN+rVV10": -0.21, "rev-vdW-DF2": 0.01, "optB88-vdW": -0.33, "spread": "0.34 eV (162%)"}, "reaction_energy_eV": {"r²SCAN+rVV10": -1.03, "rev-vdW-DF2": -0.65, "optB88-vdW": -0.93, "spread": "0.38 eV (37%)"}, "vibrations": "estimated", "log10_prefactor_per_second_at_250_C": 12.6, "notes_on_the_results": {"doubts": ["By r²SCAN+rVV10 at 250 °C its H could return within a second, so its rate holds only if that H is carried off.", "Its saddle wasn't followed down to the reactants and the products."]}}, "log10_rate_of_the_fastest_reaction_per_site_per_second": {"r²SCAN+rVV10": [2.3, 1.5, 1.0], "rev-vdW-DF2": [-0.3, -0.6, -0.7], "optB88-vdW": [3.5, 2.7, 2.0], "spread": [3.8, 3.3, 2.7]}}}, "comparison": {"about": "These are calculated steps on ideal slabs, and no forecast of whether or where a film grows, even where the methods agree. A rule that we built on such steps called 22 of 50 published cases of selective deposition rightly (44%), where always saying “no selectivity” gets 25. What follows comes from the same states as the rates above. The precursor's uptake is how often an empty site gains it for at least a second. Where the bound molecule stays that long, every collision is assumed to count, less any that a calculated saddle before that state turns back. Otherwise it's the collisions times the chance of its likeliest reaction that leaves its central atom there. It has a range where a product can fall back or carry that atom off, or where the whole molecule, if it ignored its neighbours, would fill most sites but leaves within a second, as the further step that uses that state up takes a second or no time. Where r²SCAN+rVV10 has a by-product leave within that second, its calculated exit is the further step, and gives no range. By our own criterion the inhibitor stays where a lone molecule takes the layer's form within 100 s at 100 Pa, and then can't return to the gas within a second. A form that loses an H to a metal, or an acidic one to a bare metallic nitride's N or a metal's adsorbed O (whose hop to the metal is assumed), stays instead unless it's over 0.2 eV uphill in free energy, with that H adsorbed or gone as H₂ at 0.1 Pa, and always where we lack the H's energy. The layer is then taken to be complete, unless heat removes one of its molecules, or takes one over the top of a scission on a metal (other than a β hydrogen's), within a second, which may only thin it, and the precursor then has no rate. Nor has it where a form that wouldn't last crosses such a top, or loses one of two fragments other than H, sooner than it returns to the gas. Otherwise, where no form stays the surface is taken to be clean, though a few molecules may still break there, and where only another form does, whose layer wasn't calculated, the precursor has no rate. A layer is full by our own cut-off on what a further molecule gains, and a missing molecule's site is as it was before the inhibitor came. Further bonds, cross-links and reactions of a molecule's leftover ligands are left out, and only a few sorts of loss were searched. A form that has given off a by-product is assumed not to return, though on a hydroxylated oxide it might, by taking a neighbouring OH's proton.", "the_inhibitor's_fate": {"Ru(0001)": {"note": "These leave out its decomposition, which has no calculated rate.", "r²SCAN+rVV10": ["stays unless it decomposes", "stays unless it decomposes", "stays unless it decomposes"], "rev-vdW-DF2": ["stays unless it decomposes", "stays unless it decomposes", "stays unless it decomposes"], "optB88-vdW": ["stays unless it decomposes", "stays unless it decomposes", "stays unless it decomposes"]}, "Si₃N₄": {"r²SCAN+rVV10": ["reacts too slowly to stay", "reacts too slowly to stay", "reacts too slowly to stay"], "rev-vdW-DF2": ["reacts too slowly to stay", "reacts too slowly to stay", "reacts too slowly to stay"], "optB88-vdW": ["reacts too slowly to stay", "reacts too slowly to stay", "reacts too slowly to stay"], "HSE06-D3(BJ)": ["reacts too slowly to stay", "reacts too slowly to stay", "reacts too slowly to stay"], "ωB97M-V": ["reacts too slowly to stay", "reacts too slowly to stay", "reacts too slowly to stay"]}}, "log10_of_the_precursor's_uptake_on_Ru(0001)_over_that_on_Si₃N₄": {"without the inhibitor": {"r²SCAN+rVV10": [24.2, 20.6, 18.1], "rev-vdW-DF2": [24.3, 20.7, 18.2], "optB88-vdW": [20.4, 17.5, 15.5], "spread": [3.9, 3.2, 2.7]}}, "at_250_C": {"the inhibitor": "By r²SCAN+rVV10, on Ru(0001) the inhibitor stays unless it decomposes, and on Si₃N₄ it reacts too slowly to stay. On Ru(0001) no rate is given for the layer's loss by heat or H₂. The film's own surface is like Ru(0001), so in this model further doses of the inhibitor would fare on the film as they do there.", "without the inhibitor": "By r²SCAN+rVV10, on Ru(0001) the precursor binds by 3.2 eV and stays, and is assumed to be taken up at every collision, which is an upper limit, as any barrier on its way in is left out. On Ru(0001) its bound state already has a bond far longer than in the gas, and so is partly reacted. On Si₃N₄ the precursor is taken up by reacting (N–H* + Ru(EtCp)₂ → N–Ru(EtCp)* + EtCpH), at under 10^-10 s⁻¹. On Si₃N₄ part of that reaction's way has no calculated top, so the rate may be too high. On Si₃N₄ that reaction may have an easier way than the one that is given, so the rate may be too low. Its calculated uptake is at least tenfold faster on Ru(0001) by all 3 methods."}}, "run_times": {"about": "Measured hours of all the calculations that this pair draws on, most of which other records share. A card is a GPU.", "programs": ["dft", "dft", "PET-MAD-S 1.6.0", "simple-dftd3 1.7"], "r²SCAN+rVV10": {"core_hours": 1605.58, "card_hours": 0.31}, "rev-vdW-DF2": {"core_hours": 162.06}, "optB88-vdW": {"core_hours": 169.13}, "HSE06-D3(BJ)": {"core_hours": 4.38, "card_hours": 0.04}, "ωB97M-V": {"core_hours": 12.67, "card_hours": 0.06}, "searches, and other runs": {"core_hours": 477.48, "card_hours": 0.19}}}